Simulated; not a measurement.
{"formula": "Ag5Au5Al2", "space_group": "C2/m", "property": "Bader charges", "method": {"name": "r²SCAN, with Bader's analysis of the density", "program": "our DFT code", "known_error": "In our tests on over 100 crystals, our DFT code's and VASP's mean charges of an element differed by 0.01 e in the median, and by about 0.3 e at most, in perchlorates, where our DFT code's match a calculation with all the electrons."}, "notes": ["Sites are numbered by element in the order of the structure's list, and are given only where an element's atoms differ by 0.05 e or more.", "A Bader charge is not an oxidation state: in a salt it's usually smaller, and in an alloy it also counts how the atoms share the space.", "Our own script averages the atoms' charges, and gives any maximum of the density on a bond between two like atoms of a non-metal or metalloid to those atoms.", "Electrons between the atoms, as in an electride, count as an atom's unless the density has a maximum there.", "The values leave out spin–orbit coupling."], "structure": {"cell": {"a": 13.337, "b": 4.476, "c": 8.174, "beta": 122.76}, "sites": [["Ag", "2a", 0, 0, 0], ["Ag", "4i", 0.0891, 0, 0.7561], ["Ag", "4i", 0.1761, 0, 0.5003], ["Au", "2d", 0, 0.5, 0.5], ["Au", "4i", 0.2543, 0, 0.2084], ["Au", "4i", 0.4293, 0, 0.759], ["Al", "4i", 0.3404, 0, 0.981]], "relaxed_in": "r²SCAN", "starting_structure": "a calculated one from the Alexandria database"}, "values": {"mean_charges_e": {"Ag": 0.09, "Au": -0.81, "Al": 1.82}, "charges_of_unlike_sites_e": {"Ag1": 0.12, "Ag2": 0.0, "Ag3": 0.16, "Au1": -0.24, "Au2": -1.13, "Au3": -0.79}, "mean_basin_volumes_Å3": {"Ag": 16.6, "Au": 21.5, "Al": 7.2}}, "ground_state": {"method": "r²SCAN", "program": "our DFT code", "energy_above_hull_meV_per_atom": 36, "magnetic_order": "none"}, "run_times": {"this_property": ["Our DFT code, r²SCAN single point with Bader charges (12 atoms, 450 k-points): 19 s on 16 vCPUs (AMD EPYC)."]}}